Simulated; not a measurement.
{"formula": "LiBaScSe3", "space_group": "Cmcm", "property": "spin–orbit splittings at the band edges", "method": {"name": "r²SCAN with spin–orbit coupling", "program": "dft", "known_error": "In our tests on 11 semiconductors with no atom heavier than tellurium, r²SCAN's split-off energies were typically 5% under the measured ones (in Carrier and Wei, arXiv:cond-mat/0403409), while its gaps are usually too narrow, and its spin splittings have had only one test against measurement (Sakano et al., arXiv:1205.3005)."}, "notes": ["The bands, and so the gap, were made self-consistent with spin–orbit coupling, with no atom moved.", "The crystal has an inversion, which with time reversal keeps every level twofold, so no band's spins are split.", "Coordinates of k are in the reciprocal axes of the conventional cell.", "The remaining notes are on the crystal's structure and ground state.", "The gap in r²SCAN is typically 20 to 30% too narrow, by our tests."], "caution": "Some of these results are doubtful; see the notes after them.", "values": {"r²SCAN_gap_without_the_coupling_eV": 1.49, "r²SCAN_gap_with_the_coupling_eV": 1.38, "valence_top_at": "Γ", "conduction_bottom_at": "zone-boundary point k = (0, 1, 0)", "valence_spin_splitting_meV": 0, "valence_spin_splitting_coefficient_α_eV_Å": 0, "conduction_spin_splitting_meV": 0, "conduction_spin_splitting_coefficient_α_eV_Å": 0}, "structure": {"cell": {"a": 4.136, "b": 13.9, "c": 10.281}, "sites": [["Li", "4c", 0, 0.4707, 0.25], ["Ba", "4c", 0, 0.7463, 0.25], ["Sc", "4a", 0, 0, 0], ["Se", "4c", 0, 0.0649, 0.25], ["Se", "8f", 0, 0.3717, 0.0511]], "relaxed_in": "r²SCAN", "starting_structure": "a calculated one from the Open Quantum Materials Database"}, "ground_state": {"method": "r²SCAN", "program": "dft", "energy_above_hull_meV_per_atom": 7, "magnetic_order": "none"}, "notes_on_the_results": {"notes": ["Without the coupling, the valence edge at Γ has three levels within 184 meV. With it, the second pair of levels there lies 116 meV lower than the first, and the third 481 meV lower. The closest fit to one threefold level has a split-off energy of 403 meV. That doesn't count as a value, since without the coupling another level lies only 241 meV beyond them, and may be among those pairs.", "Without the coupling, the conduction edge isn't a threefold level that lies clear of the other bands, so it gets no split-off energy."]}, "run_times": {"this_property": ["r²SCAN+SOC single point with band energies (12 atoms, 48 k-points, with a search for the band edges over many further k-points): 19 s on 16 vCPUs (Intel Xeon)."]}}